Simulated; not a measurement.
{"formula": "Cu3SeCl2", "space_group": "Cc", "property": "band gap", "method": {"name": "HSE06, without phonons or spin–orbit coupling", "program": "dft", "known_error": "In our tests HSE06 closed several narrow gaps, of up to 0.3 eV, and an optical one of 0.75 eV. A zero can also be false where the real crystal has a lower symmetry."}, "notes": ["The calculation keeps the crystal's symmetry, so it could miss a gap that needs orbitals or charges to order, or atoms to pair.", "The remaining notes are on the crystal's structure and ground state.", "r²SCAN binds monovalent Cu in halides too weakly against divalent Cu and the metal, by 0.3 to 0.5 eV for each Cu atom in our tests against measurement. So it makes the real CuCl, CuBr and CuI unstable, and halides with less Cu too stable."], "structure": {"cell": {"a": 6.711, "b": 11.567, "c": 6.531, "beta": 109.15}, "sites": [["Cu", "4a", 0, 0.0824, 0], ["Cu", "4a", 0.0009, 0.2475, 0.5057], ["Cu", "4a", 0.0202, 0.4162, 0.9957], ["Se", "4a", 0.3819, 0.4181, 0.1233], ["Cl", "4a", 0.3779, 0.0821, 0.1171], ["Cl", "4a", 0.3805, 0.2462, 0.6208]], "relaxed_in": "r²SCAN", "starting_structure": "a calculated one from the Alexandria database"}, "values": {"band_gap_eV": 0.0}, "ground_state": {"method": "r²SCAN", "program": "dft", "energy_above_hull_meV_per_atom": 50, "band_gap_eV": 0.0, "magnetic_order": "none"}, "run_times": {"this_property": ["HSE06 single point with band energies (12 atoms, 4×4×4 k-mesh, bands at 3 k-points): 42 s on 16 vCPUs (Intel Xeon).", "HSE06 single point (12 atoms, 4×4×4 k-mesh): 32 s on 16 vCPUs (Intel Xeon).", "Together these used 20 vCPU-minutes."]}}